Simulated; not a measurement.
{"formula": "FeCo2GaN", "space_group": "P4/mmm", "property": "optical response and colour of a metal", "method": {"name": "r²SCAN", "program": "dft", "known_error": "In our tests on 21 metals, its reflectance near 633 nm missed the measured one by 4 percentage points in the median, but by 19 to 28 in copper, TiN and AuAl₂, and in an earlier test by 38 in VN."}, "notes": ["The spectrum is that of independent particles, without local fields or spin–orbit coupling. The free electrons' damping isn't calculated, but taken as 0.1 eV. The transitions between bands are smeared by 0.1 eV, and their lifetimes, which would smooth peaks and dips, are left out.", "A reflectance is a flat surface's at normal incidence, and the colour is that of its mirror reflection in daylight. They and ε are means over polarisations. The film is free-standing and has that mean ε, and the sunlight is AM1.5G. The sphere is far smaller than the wavelength, and a value for a range is a mean over photon energy.", "These are the figures of the magnetic order that is given, and can change much with that order. The plasma energy and colour can be far off if the moments are false. Its magnetic order, with its orbitals, has less symmetry than the structure, and so adds to any difference between polarisations. Domains, or warmth, would average that part out.", "The lowest plasmon is taken as the first energy at which ε₁ rises through zero with an ε₂ under 2, or under 5 if that zero is sharp. The strongest peak of energy loss can lie far higher. Over 8 eV ε₁ often grazes zero, so the plasmon can be many eV wide, and another zero could have counted. Its energy hasn't been tested against measurement.", "The remaining notes are on the crystal's structure and ground state.", "r²SCAN can give a metal moments that are too large, or that the real one lacks, and can choose the wrong order.", "r²SCAN puts the magnetic metals Cr, Fe and Co too low in energy beside many of their compounds, so this crystal's energy above the hull may be too high."], "caution": "The crystal's structure or ground state is in some doubt; see the notes after the results.", "structure": {"cell": {"a": 3.721, "c": 3.787}, "sites": [["Fe", "1a", 0, 0, 0], ["Co", "2e", 0, 0.5, 0.5], ["Ga", "1c", 0.5, 0.5, 0], ["N", "1b", 0, 0, 0.5]], "relaxed_in": "r²SCAN", "starting_structure": "a calculated one from the Alexandria database"}, "values": {"unscreened_plasma_energy_of_free_electrons_eV": 2.72, "polarisation_of_plasmon_and_onset": "none, as they are those of the mean ε", "lowest_plasmon_eV": 16.26, "interband_onset_eV": null, "reflectance_percent": {"450 nm": 42, "550 nm": 50, "633 nm": 48, "650 nm": 49}, "permittivity_at_633_nm": {"ε1": 4.7, "ε2": 18}, "interband_ε2": {"0.5 eV": 29, "0.75 eV": 29, "1 eV": 28, "1.25 eV": 28, "1.5 eV": 27, "2 eV": 18, "3 eV": 12, "5 eV": 14}, "colour_CIELAB": {"L*": 75, "a*": -2, "b*": 6, "C*": 7}, "sunlight_absorbed_by_an_opaque_piece_percent": 49, "daylight_through_a_10_nm_film_percent": 26, "width_of_hyperbolic_range_eV": 0.0, "absorption_of_a_small_sphere_in_water_um2_per_um3": {"400 to 700 nm": 14, "700 to 1350 nm": 4.5}, "mean_interband_ε2_from_800_to_2500_nm": 29}, "ground_state": {"method": "r²SCAN", "program": "dft", "energy_above_hull_meV_per_atom": 269, "magnetic_order": "antiferromagnetic"}, "notes_on_the_results": {"notes": ["The mean ε₁ first rises through zero at 0.40 eV, but with an ε₂ of 31 that is too damped to count as a plasmon. The lowest zero that is sharp, or has little loss, is the plasmon at 16.26 eV.", "Up to 8 eV, the mean ε₂ of the transitions between bands has local peaks of 30 at 0.7 eV and 14 at 5.1 eV. It is already over 1 at 0.3 eV, the lowest energy that is looked at, so no onset is given. A clear window, in which it stays under 1 just above the plasmon, is looked for only where the plasmon lies under 5 eV.", "At 633 nm, depending on the polarisation, it reflects 46% across c and 52% along c, a contrast of 6 points.", "The absorption of a small sphere of it in water has no strong, clear peak between 0.5 and 5 eV, but rises to 36 μm² per μm³ by 5 eV. The sphere's plasmon needs ε₁ near −3.5 and a small ε₂.", "From 1.40 eV to 1.87 eV, ε₁ is negative for one polarisation and positive for another, and that is the widest of several such stretches. But to count as hyperbolic it has to be larger in size than ε₂ in both, and no such range is 0.05 eV wide. Within that stretch it comes nearest at 1.52 eV, where ε is 11 + 26i across c and −3.5 + 29i along c.", "The remaining notes are on the crystal's structure and ground state.", "In its magnetic order, a distortion shifts atoms by up to 0.03 Å, which is averaged out in the structure that is given."]}, "run_times": {"this_property": ["r²SCAN single point with independent-particle optics (10 atoms, 800 k-points, 400-point k-mesh for the optics, 135 bands, k·p interpolation between the k-points, spin-polarised): 2.8 min on 4 vCPUs (AMD EPYC)."]}}